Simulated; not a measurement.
{"formula": "Yb2Be2NiSi2O10", "space_group": "P2_1/c", "property": "refractive index and optical absorption", "method": {"name": "r²SCAN+U by independent particles, moved to HSE06's gap, without excitons, local fields, phonons or spin–orbit coupling", "program": "dft", "known_error": "We have no test on compounds of ytterbium, and in our tests on 54 other crystals with direct gaps over 1.2 eV, it missed the refractive index measured below the gap by 3% on average."}, "notes": ["Spin–orbit coupling, which is left out, splits a partly filled f shell, and may change the gap and this spectrum markedly.", "HSE06 can hold up moments and open a false gap in a compound that is really a metal, as many with one d electron or a mixed valence are.", "The onsets share the error of HSE06's gap. In our tests on 44 magnetic insulators of 3d metals, HSE06 missed the measured gap, mostly an edge of absorption, by 0.7 eV on average, and was usually too wide.", "Coordinates of k are in the reciprocal axes of the conventional cell.", "The remaining notes are on the crystal's structure and ground state.", "r²SCAN binds trivalent Yb too weakly, by about 0.6 eV for each Yb atom beyond its usual error, and divalent YbCl₂ by 0.4, in our tests against measurement. It also puts Yb's filled 4f levels too high, which narrows the gap of a compound of divalent Yb or closes it.", "Beside the open 4f shell of trivalent Ce, Eu or Yb, the gap in r²SCAN+U usually opens at the 4f levels, and was 4 to 8 times too narrow in our tests on five oxides.", "r²SCAN+U can choose the wrong magnetic order, or give one to a crystal that really has none."], "caution": "Some of these results are doubtful; see the notes after them.", "values": {"refractive_index_at_long_wavelengths": 1.78, "electronic_permittivity": 3.18, "refractive_index_at_589_nm": 1.81, "refractive_index_at_589_nm_by_polarisation": {"at 8° from a": 1.78, "along b": 1.81, "nearly perpendicular to the ab plane": 1.86}, "birefringence_at_long_wavelengths": 0.06, "birefringence_at_589_nm": 0.077, "abbe_number": 29, "onset_of_direct_absorption_at_1_per_μm_eV": 3.73, "onset_above_band_gap_eV": 0.01, "onset_of_direct_absorption_at_10_per_μm_eV": 3.75, "direct_absorption_at_589_nm_per_μm": 0, "efficiency_of_an_ideal_solar_cell_0.5_μm_thick_by_direct_absorption_percent": 0.5}, "structure": {"cell": {"a": 4.677, "b": 7.387, "c": 9.866, "beta": 89.9}, "sites": [["Yb", "4e", -0.0005, 0.1062, 0.3271], ["Be", "4e", 0.4589, 0.0863, 0.8363], ["Ni", "2a", 0, 0, 0], ["Si", "4e", 0.5159, 0.2185, 0.577], ["O", "4e", 0.2055, 0.5895, 0.669], ["O", "4e", 0.2424, 0.5796, 0.9741], ["O", "4e", 0.3096, 0.2095, 0.9545], ["O", "4e", 0.3016, 0.6096, 0.3616], ["O", "4e", 0.3023, 0.1542, 0.698]], "relaxed_in": "r²SCAN+U (U = 2.4 eV on Ni)", "starting_structure": "a calculated one from the Materials Project"}, "ground_state": {"method": "r²SCAN+U", "program": "dft", "energy_above_hull_meV_per_atom": 0, "magnetic_order": "ferrimagnetic"}, "notes_on_the_results": {"notes": ["The shift to HSE06's gap, of 3.32 eV, is probably set by d or f levels. It would then be false for the other transitions, and this spectrum far from the real one.", "Every transition is moved up by 3.32 eV, which makes the least direct gap 3.73 eV, as in HSE06. That is also its band gap, to within 0.02 eV.", "The transition across r²SCAN+U's least direct gap, at the zone-boundary point k = (0.5, 0, 0), is forbidden or nearly so: its Kane energy 2|p|²/m is under 0.01 eV. No transition at that point up to 3.0 eV higher has a mean Kane energy of 1 eV. But absorption is strong just above that gap, so the transition across the least direct gap doesn't describe the edge.", "Up to 11 eV, the mean ε₂, smoothed by 0.1 eV, has peaks of 2.5 at 3.8 eV, 0.61 at 5.0 eV and 0.84 at 8.7 eV.", "The shift exceeds the gap that it corrects, so the strength of the absorption near the edge is uncertain. Where that absorption is strong, the index is uncertain too, even at long wavelengths. In a magnet one shift for all transitions is crude, and those within an ion's own shell, which colour many such crystals, are missing. r²SCAN+U misplaces the f levels of Yb, so the transitions from or to them are unreliable.", "The remaining notes are on the crystal's structure and ground state.", "The ground state's band edges weren't searched for again with spin–orbit coupling, so its gap with that may be too wide."]}, "run_times": {"this_property": ["HSE06 single point with band energies (34 atoms, 24 k-points, bands at 5 k-points, spin-polarised): 24 min on 16 vCPUs (AMD EPYC).", "r²SCAN+U single point with independent-particle optics, with its SCF unconverged, 2 runs (34 atoms, 120 k-points, spin-polarised): 5.5 min (1 k-point for the optics, 68 empty bands) and 6.0 min (113 empty bands) on 16 vCPUs (AMD EPYC).", "r²SCAN+U single point with independent-particle optics, 2 runs (34 atoms, 120 k-points, spin-polarised): 6.9 min (1 k-point for the optics, 68 empty bands) and 37 min (113 empty bands, k·p interpolation between the k-points) on 32 vCPUs (AMD EPYC).", "Together these used 33 vCPU-hours."]}}